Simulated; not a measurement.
{"formula": "CaCO3", "space_group": "Pnma", "property": "band gap", "method": {"name": "HSE06, without phonons or spin–orbit coupling, but for the values that name the coupling", "program": "dft"}, "notes": ["HSE06's band edges were sought on its k-mesh, at points where the ground state's bands lie at or near their edges, and where its own levels pointed to a narrower gap. So a place that symmetry doesn't fix is usually taken from those bands, and is only rough.", "Coordinates of k are in the reciprocal axes of the conventional cell."], "structure": {"cell": {"a": 5.694, "b": 4.956, "c": 7.945}, "sites": [["Ca", "4c", 0.2404, 0.25, 0.0848], ["C", "4c", 0.0866, 0.25, 0.7377], ["O", "4c", 0.0972, 0.25, 0.5769], ["O", "8d", 0.0884, 0.0258, 0.8195]], "relaxed_in": "r²SCAN", "starting_structure": "a measured one from the Crystallography Open Database"}, "values": {"band_gap_eV": 6.22, "gap_type": "indirect, but nearly direct", "valence_top_at": "near k = (0.4, 0, 0)", "conduction_bottom_at": "Γ", "least_direct_gap_eV": 6.23, "least_direct_gap_at": "Γ", "band_gap_with_spin_orbit_eV": 6.22}, "ground_state": {"method": "r²SCAN", "program": "dft", "energy_above_hull_meV_per_atom": 0, "band_gap_eV": 4.9, "magnetic_order": "none"}, "notes_on_the_results": {"notes": ["Spin–orbit coupling doesn't change the gap in r²SCAN on this structure, and so is taken not to change HSE06's."], "on_the_method": {"known_error": "In our tests on 19 crystals other than halides to which it gave over 6 eV, HSE06 missed the measured gap, mostly an edge of absorption, by 0.65 eV on average, and was usually too narrow."}}, "run_times": {"this_property": ["HSE06 single point with band energies (20 atoms, 24 k-points, bands at 3 k-points): 30 s on 16 vCPUs (AMD EPYC).", "r²SCAN+SOC single point with band energies (20 atoms, 54 k-points, with a search for the band edges over many further k-points): 19 s on 16 vCPUs (AMD EPYC).", "Together these used 13 vCPU-minutes.", "Of these, the runs added for a study of the band edges with spin–orbit coupling (methods run: r²SCAN+SOC) used 5.1 vCPU-minutes.", "A calculation may also rest on runs that weren't added for it."]}}